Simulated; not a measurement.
{"formula": "BaTi4N6", "space_group": "Cmcm", "property": "spin–orbit splittings at the band edges", "method": {"name": "r²SCAN with spin–orbit coupling", "program": "dft", "known_error": "In our tests on 11 semiconductors with no atom heavier than tellurium, r²SCAN's split-off energies were typically 5% under the measured ones (in Carrier and Wei, arXiv:cond-mat/0403409), while its gaps are usually too narrow, and its spin splittings have had only one test against measurement (Sakano et al., arXiv:1205.3005)."}, "notes": ["The bands, and so the gap, were made self-consistent with spin–orbit coupling, with no atom moved.", "The crystal has an inversion, which with time reversal keeps every level twofold, so no band's spins are split.", "Coordinates of k are in the reciprocal axes of the conventional cell."], "values": {"r²SCAN_gap_without_the_coupling_eV": 0.55, "r²SCAN_gap_with_the_coupling_eV": 0.54, "valence_top_at": "near k = (0.19, 0.02, 0)", "conduction_bottom_at": "near k = (0, 0.63, 0)", "valence_spin_splitting_meV": 0, "valence_spin_splitting_coefficient_α_eV_Å": 0, "conduction_spin_splitting_meV": 0, "conduction_spin_splitting_coefficient_α_eV_Å": 0}, "structure": {"cell": {"a": 3.055, "b": 10.178, "c": 16.237}, "sites": [["Ba", "4c", 0, 0.1519, 0.25], ["Ti", "8f", 0, 0.1022, 0.6331], ["Ti", "8f", 0, 0.3701, 0.5458], ["N", "4a", 0, 0, 0], ["N", "4c", 0, 0.8631, 0.25], ["N", "8f", 0, 0.2618, 0.0804], ["N", "8f", 0, 0.4768, 0.64]], "relaxed_in": "r²SCAN", "starting_structure": "a guess, made by putting other elements into a known structure and scaling its cell"}, "ground_state": {"method": "r²SCAN", "program": "dft", "energy_above_hull_meV_per_atom": 137, "magnetic_order": "none"}, "notes_on_the_results": {"notes": ["Without the coupling, neither edge is a threefold level that lies clear of the other bands, so no split-off energy is given.", "The remaining notes are on the crystal's structure and ground state.", "At its size, the gap in r²SCAN is typically 20 to 40% too narrow, by our tests, and can be under half the real one."]}, "run_times": {"this_property": ["r²SCAN+SOC single point with band energies (22 atoms, 54 k-points, with a search for the band edges over many further k-points): 39 s on 16 vCPUs (AMD EPYC)."]}}